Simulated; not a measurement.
{"material": "amorphous SiO₂/largely crystalline HfO₂ with an oxide layer of 75% V and 25% Sc", "family": "dipole layers between amorphous silica and largely crystalline hafnia", "design": {"dopant": "V", "codopant": "Sc", "share": 25}, "added_cations_1e14_per_cm2": {"Sc": 1.81, "V": 5.44}, "method": "Learned potentials made this structure. NEP89 quenched the two films, and PET-MAD relaxed them, and then, with every mass set to 25 u, melted the middle of the stack at 5000 K, held it at 3200 K for 4.5 ps, cooled it to 1400 K in 9 ps and then to 100 K, and relaxed it. r²SCAN at 500 eV (PAW, Γ point, dipole correction) then relaxed it for up to 12 steps, towards 0.12 eV/Å. Atoms tagged 0 stayed where the potentials put them, and those tagged 2 moved as one body. The undoped stacks' and crystalline oxides' values were calculated beforehand in the DFT code, with the same PAW files. A threshold shift is the vacuum step of a blank, which is the same stack with a layer of HfO₂, less this stack's.", "check_against_measurements": "This method missed its check: for six elements, differences between mean shifts were 0.32 V off, where 0.25 was allowed and predicting no change gives 0.44. That supports a large change's direction, and not its size. The other quantities are unchecked. Measured with Sc alone, in other stacks: −0.05 V for a whole film of its oxide, with fixed charge taken out (Adachi et al., ECS Transactions 11(4), 157, 2007). No measured shift was compared for V.", "limits": "There is no silicon channel, gate metal or fixed charge, and the layer was put at the interface by hand. The potentials have no explicit long-range electrostatics. PET-MAD's energies favour large dipoles more than r²SCAN's do, so it probably exaggerates differences between layers. The slab's free faces can set its gap. The melt's height is fixed by an assumed volume for each oxide, which the added thickness mostly repeats.", "note": "This is one small glass. Its step scatters from glass to glass by 0.6 to 1.2 V, depending on the layer, so only the mean of many is a prediction. A state's shares are as the DFT code divides it among the atoms, and another division would give other shares.", "zero_of_the_shifts": "The blank only adds HfO₂ to HfO₂, which should shift nothing, yet its vacuum step lies 0.26 ± 0.05 V from that of the stack with no layer, for an unknown cause. So the zero of these shifts is unsure by about that much, and those from the blank were mostly more negative than the measured ones. This layer's mean shift is negative from the blank and positive from the stack with no layer, so the calculation doesn't show which way it moves a threshold.", "threshold_shift_of_all_cells_V": {"mean": -0.127, "standard_error": 0.072, "cells": 121, "mean_from_the_stack_with_no_layer": 0.141}, "r2SCAN": {"vacuum_step_hafnia_less_silica_eV": -2.605, "slab_gap_eV": 2.499, "highest_filled_state_shares": {"Si": 0.01, "O": 0.95, "Hf": 0.02, "V": 0.01, "Sc": 0.01}, "lowest_empty_state_shares": {"Si": 0.0, "O": 0.28, "Hf": 0.03, "V": 0.68, "Sc": 0.01}, "threshold_shift_V": 1.754, "largest_force_left_eV_per_angstrom": 0.059, "dopants": {"Sc": {"effective_coordination_number": 4.82, "oxygen_bond_angstrom": 2.045, "share_of_its_oxygens_on_Si": 0.09, "share_of_its_oxygens_on_Hf": 0.27}, "V": {"effective_coordination_number": 3.76, "oxygen_bond_angstrom": 1.714, "share_of_its_oxygens_on_Si": 0.04, "share_of_its_oxygens_on_Hf": 0.57}}, "Si_O_Si_bridges": 46, "oxygens_on_one_Si": 4, "O_O_bonds": 0}, "structure_from_the_learned_potentials": {"cell_angstrom": [10.5, 10.5, 30.0], "elements": "Si O Si O O O O O O Si O O O O Si Si O Si O Si O O O O Si O Si Si O O Si O O Si Si Si O O O Si O Si O O O Si Si Si Si O O O O O O O O O O O Si Si O O Si O O Si O O O O O O O Hf Hf O O Hf O O O Hf O O Hf O Hf O O Hf O Hf O O Hf Hf O O Hf O O Hf O O O O Hf Hf Hf O O O O O Hf O Hf O O O O O O O O Hf Hf O O O Hf Hf Hf O O O O O O Hf Hf O O O O O V O V Sc V O O O O O V O O O O O O V O Sc V O", "tags": "00010100001101010001111001111001111101100101001000011001000111011110001111212111112121212121211111221211212122221112212222211211122122121222122211111111111111111111111111", "positions_angstrom": [[9.522, 5.212, 6.536], [1.116, 10.161, 7.746], [8.882, 2.516, 6.529], [2.253, 9.593, 14.552], [2.77, 6.05, 5.703], [8.435, 3.157, 12.394], [8.828, 3.955, 5.752], [6.67, 3.954, 9.102], [2.35, 8.626, 5.821], [1.227, 9.735, 6.156], [0.858, 7.758, 13.031], [10.037, 5.387, 12.538], [7.623, 1.512, 6.262], [4.481, 8.304, 10.139], [9.323, 7.994, 6.475], [3.416, 4.428, 9.266], [2.025, 3.406, 5.441], [4.542, 7.228, 8.986], [2.175, 1.933, 7.492], [2.944, 0.286, 11.218], [7.382, 0.775, 12.899], [0.828, 1.833, 9.669], [2.721, 1.881, 11.537], [5.944, 7.46, 8.168], [6.15, 8.318, 6.788], [4.417, 10.25, 11.644], [10.229, 6.963, 12.204], [9.432, 7.733, 9.591], [2.795, 0.201, 9.593], [8.635, 5.38, 7.903], [1.447, 2.0, 6.034], [8.552, 1.226, 10.6], [6.249, 2.306, 11.055], [7.412, 7.069, 11.736], [9.61, 4.041, 11.748], [1.554, 2.76, 10.816], [1.71, 0.561, 5.313], [4.283, 3.101, 9.523], [7.976, 7.091, 10.155], [3.375, 7.465, 6.272], [9.518, 6.581, 5.693], [7.648, 1.874, 11.8], [7.717, 8.217, 6.368], [4.275, 5.758, 9.627], [3.365, 7.484, 7.897], [2.111, 4.739, 6.417], [1.17, 9.353, 13.364], [8.258, 4.146, 8.878], [6.875, 0.624, 7.428], [3.033, 4.495, 7.712], [9.944, 7.774, 7.982], [6.212, 8.127, 12.045], [0.428, 3.125, 11.87], [5.924, 9.937, 6.88], [8.842, 2.826, 8.127], [6.675, 9.905, 10.289], [4.935, 7.755, 5.816], [0.576, 4.932, 6.915], [10.242, 9.147, 5.787], [9.346, 9.275, 10.107], [8.178, 10.344, 9.875], [5.812, 2.667, 9.548], [5.98, 1.523, 8.42], [0.034, 7.069, 10.583], [5.47, 9.178, 11.063], [9.122, 4.355, 10.229], [9.892, 7.664, 15.606], [1.67, 0.915, 8.644], [10.326, 1.927, 6.157], [8.086, 10.448, 8.273], [2.117, 4.162, 10.195], [1.534, 10.18, 17.325], [4.615, 8.773, 21.029], [8.734, 7.566, 12.582], [1.388, 4.702, 24.682], [10.084, 7.31, 20.512], [8.394, 6.147, 23.152], [7.748, 1.504, 18.407], [5.262, 3.504, 20.693], [9.882, 2.314, 20.557], [0.207, 3.717, 19.553], [10.158, 0.725, 19.287], [6.636, 2.312, 22.676], [8.5, 10.113, 18.871], [1.382, 2.259, 24.619], [4.386, 9.893, 16.692], [3.137, 3.554, 24.258], [8.439, 6.148, 21.041], [6.638, 3.561, 24.262], [8.983, 9.602, 17.142], [4.891, 9.953, 24.678], [3.461, 2.279, 20.456], [10.135, 7.554, 22.661], [1.538, 10.408, 19.27], [8.121, 0.847, 20.968], [6.367, 9.603, 18.966], [2.722, 0.388, 15.963], [8.908, 9.451, 15.166], [6.641, 10.281, 22.865], [8.394, 9.959, 24.676], [6.598, 2.077, 20.148], [3.141, 5.025, 22.867], [4.836, 6.163, 21.052], [6.397, 9.294, 20.997], [10.138, 10.28, 22.855], [5.223, 0.845, 21.062], [3.136, 2.304, 22.671], [5.969, 5.802, 14.813], [4.892, 0.896, 23.156], [10.141, 8.808, 24.245], [1.389, 0.893, 23.144], [10.13, 2.308, 22.665], [4.527, 1.98, 15.855], [1.42, 1.471, 20.955], [6.45, 5.613, 18.752], [8.39, 2.266, 24.628], [4.892, 6.144, 23.155], [3.292, 0.713, 19.318], [3.143, 8.807, 24.249], [6.652, 7.56, 22.67], [3.145, 7.553, 22.666], [3.143, 10.277, 22.858], [4.885, 4.705, 24.687], [8.499, 8.752, 20.401], [5.22, 2.285, 18.506], [1.391, 7.511, 24.614], [1.398, 6.327, 21.012], [1.086, 3.711, 17.803], [3.193, 7.431, 20.555], [8.401, 7.516, 24.627], [6.64, 5.032, 22.873], [3.817, 7.962, 18.656], [8.389, 0.9, 23.15], [1.39, 6.139, 23.148], [6.602, 5.13, 20.535], [4.884, 2.262, 24.632], [8.02, 3.467, 20.456], [4.896, 7.512, 24.625], [8.39, 4.71, 24.683], [10.14, 5.026, 22.862], [1.436, 8.714, 20.274], [6.646, 8.809, 24.254], [10.137, 3.556, 24.254], [1.392, 9.953, 24.669], [5.894, 7.648, 16.984], [8.191, 1.192, 15.6], [8.531, 5.819, 16.886], [0.802, 5.445, 16.909], [3.904, 2.547, 14.175], [7.025, 9.461, 14.842], [5.878, 4.754, 13.531], [6.42, 0.783, 14.538], [8.326, 2.308, 16.881], [2.378, 1.936, 14.414], [7.278, 3.542, 16.676], [9.959, 2.798, 17.027], [4.728, 1.35, 13.443], [10.11, 7.324, 18.528], [5.073, 8.786, 17.807], [4.541, 4.444, 16.929], [2.912, 3.548, 18.972], [10.272, 10.019, 13.839], [6.82, 5.607, 12.183], [1.787, 9.962, 11.981], [6.501, 3.354, 14.071], [4.092, 2.964, 17.448], [4.146, 4.183, 13.445], [6.472, 5.543, 16.815], [9.971, 6.608, 16.928], [2.344, 2.337, 16.958]]}, "structure_after_r2SCAN": {"cell_angstrom": [10.5, 10.5, 30.0], "elements": "Si O Si O O O O O O Si O O O O Si Si O Si O Si O O O O Si O Si Si O O Si O O Si Si Si O O O Si O Si O O O Si Si Si Si O O O O O O O O O O O Si Si O O Si O O Si O O O O O O O Hf Hf O O Hf O O O Hf O O Hf O Hf O O Hf O Hf O O Hf Hf O O Hf O O Hf O O O O Hf Hf Hf O O O O O Hf O Hf O O O O O O O O Hf Hf O O O Hf Hf Hf O O O O O O Hf Hf O O O O O V O V Sc V O O O O O V O O O O O O V O Sc V O", "tags": "00010100001101010001111001111001111101100101001000011001000111011110001111212111112121212121211111221211212122221112212222211211122122121222122211111111111111111111111111", "positions_angstrom": [[9.522, 5.212, 6.536], [1.116, 10.161, 7.746], [8.882, 2.516, 6.529], [2.064, 9.807, 14.64], [2.77, 6.05, 5.703], [8.42, 3.191, 12.41], [8.828, 3.955, 5.752], [6.67, 3.954, 9.102], [2.35, 8.626, 5.821], [1.227, 9.735, 6.156], [0.75, 7.86, 13.096], [10.063, 5.406, 12.549], [7.623, 1.512, 6.262], [4.474, 8.325, 10.127], [9.323, 7.994, 6.475], [3.412, 4.434, 9.263], [2.025, 3.406, 5.441], [4.542, 7.228, 8.986], [2.175, 1.933, 7.492], [2.93, 0.304, 11.244], [7.344, 0.825, 12.911], [0.828, 1.837, 9.67], [2.707, 1.905, 11.571], [5.944, 7.46, 8.168], [6.15, 8.318, 6.788], [4.411, 10.274, 11.664], [10.193, 6.997, 12.226], [9.428, 7.747, 9.59], [2.784, 0.215, 9.621], [8.635, 5.38, 7.903], [1.447, 2.0, 6.034], [8.541, 1.24, 10.61], [6.234, 2.323, 11.055], [7.377, 7.066, 11.7], [9.608, 4.065, 11.756], [1.543, 2.774, 10.812], [1.71, 0.561, 5.313], [4.275, 3.104, 9.522], [7.962, 7.097, 10.135], [3.375, 7.465, 6.272], [9.518, 6.581, 5.693], [7.638, 1.909, 11.791], [7.717, 8.217, 6.368], [4.276, 5.761, 9.635], [3.365, 7.484, 7.897], [2.111, 4.739, 6.417], [1.052, 9.465, 13.396], [8.258, 4.146, 8.878], [6.875, 0.624, 7.428], [3.033, 4.495, 7.712], [9.944, 7.774, 7.982], [6.19, 8.131, 12.031], [0.411, 3.131, 11.866], [5.924, 9.937, 6.88], [8.842, 2.826, 8.127], [6.663, 9.931, 10.3], [4.935, 7.755, 5.816], [0.576, 4.932, 6.915], [10.242, 9.147, 5.787], [9.331, 9.284, 10.122], [8.169, 10.356, 9.877], [5.803, 2.672, 9.538], [5.98, 1.523, 8.42], [0.02, 7.101, 10.612], [5.453, 9.198, 11.059], [9.111, 4.367, 10.24], [9.852, 8.139, 15.762], [1.67, 0.915, 8.644], [10.326, 1.927, 6.157], [8.086, 10.448, 8.273], [2.113, 4.172, 10.199], [1.254, 10.629, 17.322], [4.314, 9.278, 21.12], [8.676, 7.522, 12.576], [1.09, 5.204, 24.739], [9.783, 7.759, 20.551], [8.095, 6.649, 23.209], [7.401, 1.927, 18.399], [4.978, 3.981, 20.731], [9.599, 2.816, 20.608], [-0.057, 4.186, 19.604], [9.849, 1.24, 19.337], [6.338, 2.813, 22.733], [8.205, 10.582, 18.948], [1.084, 2.76, 24.676], [4.181, 10.306, 16.739], [2.839, 4.056, 24.315], [8.127, 6.623, 21.108], [6.34, 4.063, 24.319], [8.882, 10.005, 17.32], [4.593, 10.454, 24.736], [3.172, 2.705, 20.474], [9.837, 8.056, 22.718], [1.205, 10.877, 19.27], [7.786, 1.299, 21.008], [6.088, 9.95, 19.006], [2.496, 0.694, 15.953], [8.862, 9.923, 15.312], [6.343, 10.783, 22.922], [8.096, 10.461, 24.733], [6.295, 2.559, 20.173], [2.843, 5.527, 22.924], [4.564, 6.668, 21.087], [6.097, 9.772, 21.065], [9.84, 10.782, 22.912], [4.934, 1.326, 21.109], [2.838, 2.806, 22.728], [5.807, 5.794, 14.736], [4.594, 1.397, 23.213], [9.843, 9.31, 24.302], [1.091, 1.394, 23.201], [9.832, 2.81, 22.722], [4.262, 2.459, 15.88], [1.13, 1.935, 21.014], [6.27, 5.93, 18.741], [8.092, 2.768, 24.685], [4.594, 6.645, 23.212], [2.975, 1.117, 19.377], [2.845, 9.308, 24.306], [6.354, 8.061, 22.727], [2.847, 8.054, 22.723], [2.845, 10.779, 22.915], [4.587, 5.206, 24.744], [8.263, 9.224, 20.464], [4.889, 2.706, 18.568], [1.093, 8.013, 24.671], [1.126, 6.815, 21.091], [0.823, 4.099, 17.84], [2.899, 7.919, 20.61], [8.103, 8.017, 24.684], [6.342, 5.533, 22.93], [3.558, 8.405, 18.713], [8.091, 1.401, 23.207], [1.092, 6.64, 23.205], [6.312, 5.598, 20.567], [4.586, 2.763, 24.689], [7.74, 3.917, 20.503], [4.598, 8.014, 24.682], [8.092, 5.211, 24.74], [9.842, 5.527, 22.919], [1.117, 9.17, 20.247], [6.348, 9.311, 24.312], [9.839, 4.057, 24.311], [1.094, 10.454, 24.726], [5.573, 7.984, 16.996], [8.035, 1.533, 15.626], [8.256, 6.256, 16.706], [0.567, 5.798, 16.902], [3.725, 2.682, 14.126], [7.002, 9.701, 15.018], [5.774, 4.764, 13.445], [6.314, 0.963, 14.484], [8.043, 2.696, 16.89], [2.154, 2.234, 14.43], [6.995, 3.914, 16.614], [9.652, 3.201, 17.133], [4.434, 1.244, 13.7], [9.77, 7.543, 18.596], [4.826, 9.164, 17.839], [4.232, 4.897, 17.0], [2.607, 3.957, 19.01], [10.148, 10.169, 13.799], [6.75, 5.601, 12.138], [1.771, 10.002, 12.033], [6.308, 3.305, 13.988], [3.802, 3.384, 17.44], [4.041, 4.234, 13.271], [6.213, 5.918, 16.788], [9.734, 6.954, 16.945], [2.078, 2.74, 16.97]]}, "run_times": ["melt and quench of 2 cells with the learned potential PET-MAD, 64 runs (170 atoms): 3,135 to 6,532 s each on 4 vCPUs (AMD EPYC).", "r²SCAN relaxation, 127 runs (170 atoms): 95 to 1,466 s each on 16 vCPUs (AMD EPYC, Intel Xeon).", "HSE06 single point, 4 runs (170 atoms): 606 to 835 s each on 16 vCPUs (AMD EPYC)."]}